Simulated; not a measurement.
{"formula": "Ta5B2P", "space_group": "I4/mcm", "property": "surface energy and work function", "of": {"face": "(1 0 1)", "termination": "half a plane of P, with Ta at 0.32 Å beneath it as cut"}, "method": {"name": "r²SCAN on a slab", "program": "dft", "known_error": "In our r²SCAN tests, work functions were 0.2 eV too low on average and up to 0.7 (37 faces of 16 crystals), and five elements' mean surface energies within 21% of measurement; compounds' are untested."}, "notes": ["The surface stress is rough: in our test on one face of a metal, it went from 0.8 to 1.9 N/m with the mesh and the thickness.", "The cut leaves half of one plane on each side, and a face that ends in a whole plane can have very different values.", "The slab is bare and stoichiometric. A learned potential (PET-OMat) chose its cut and starting positions, from which r²SCAN relaxed it. A reconstruction may have been missed, and no other thickness was tried.", "The values leave out spin–orbit coupling."], "values": {"surface_energy_J_per_m2": 3.32, "work_function_eV": 4.09, "tensile_surface_stress_averaged_over_directions_N_per_m": 3.2, "outer_atoms_move_out_from_slab_middle_A": {"P": -0.1}}, "structure": {"cell": {"a": 6.167, "c": 11.47}, "sites": [["Ta", "4c", 0, 0, 0], ["Ta", "16l", 0.1669, 0.6669, 0.1411], ["B", "8h", 0.3827, 0.8827, 0], ["P", "4a", 0, 0, 0.25]], "relaxed_in": "r²SCAN", "starting_structure": "a calculated one from the Alexandria database", "slab": {"atoms": 64, "thickness_A": 10.9, "surface_cell": {"a": 6.17, "b": 13.02, "gamma": 90.0}}}, "ground_state": {"method": "r²SCAN", "program": "dft", "energy_above_hull_meV_per_atom": 0, "magnetic_order": "none"}, "notes_on_the_results": {"notes": ["The cut breaks 34.9 Ta–Ta (2.81 to 3.25 Å), 19.9 Ta–B (2.41 to 2.48 Å) and 12.5 Ta–P (2.62 to 2.87 Å) bonds per nm², for the two new faces together.", "Another cut of this face gives 3.35 J/m², as the mean of its two sides.", "Another cut of this face gives 3.33 J/m², as the mean of its two sides."]}, "run_times": {"this_property": ["The learned potential PET-OMat, first guess at the structure, which DFT may not use (16 atoms): 9 s on 4 vCPUs (Intel Xeon).", "The learned potential PET-OMat, screening and relaxations of candidate slabs, 3 runs (at most 112 atoms): from 66 s (1 face) to 3.5 min (13 faces) on 16 vCPUs (AMD EPYC), summing to 5.7 min.", "r²SCAN relaxation in a fixed cell, 7 runs (cell with vacuum): from 31 s (48 atoms, 25 k-points, 6 steps) to 4.5 min (64 atoms, 18 k-points, 7 steps) on 16 vCPUs, summing to 14 min.", "r²SCAN single point, 13 runs: from 14 s (32 atoms, 81 k-points, cell with vacuum) to 4.8 min (64 atoms, 45 k-points, cell with vacuum) on 16 vCPUs, summing to 19 min.", "Together these used 10 vCPU-hours.", "These runs were for 7 cuts of its faces together."]}}